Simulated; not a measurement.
{"material": "amorphous In₅₅Si₂₅Al₁₃Zn₇ oxide", "nominal_atomic_percent": {"Al": 5.02, "In": 21.24, "O": 61.39, "Si": 9.65, "Zn": 2.7}, "how_its_cells_were_made": "The learned potential PET-MAD-S 1.6 cooled 6 melts of about 99 atoms (starting temperature 3300 to 4200 K) at 81 to 220 K/ps, with its pressure corrected to DFT's, to 45% of their starting temperature, and then to 300 K in a few ps. VASP, in r²SCAN+rVV10 without spin, then relaxed each glass's atoms and volume at 0 K. Springs kept the hot anions from pairing. So fast a quench leaves more disorder than a real glass has, and the composition may really crystallise or unmix.", "cell": "Number 1 of 6. One cell's values scatter about the glass's.", "atoms_in_the_cell": {"Al": 5, "In": 21, "O": 62, "Si": 10, "Zn": 3}, "structure": {"method": "A learned potential's quench, last relaxed in r²SCAN+rVV10 by our DFT code.", "cubic_cell_side_angstrom": 10.792, "positions_angstrom": {"Al": [[8.58, 0.96, 7.8], [5.9, 2.25, 3.27], [1.04, 6.27, 7.05], [6.75, 7.08, 1.35], [8.35, 5.37, 10.44]], "In": [[10.18, 6.18, 4.53], [5.23, 5.1, 5.51], [3.96, 2.13, 0.52], [5.61, 10.7, 9.13], [3.65, 5.32, 0.69], [4.01, 8.55, 1.02], [1.86, 1.31, 8.8], [5.27, 8.63, 6.32], [0.76, 3.91, 0.45], [3.57, 4.34, 8.47], [10.59, 3.8, 7.94], [3.95, 0.27, 3.71], [8.46, 6.72, 7.27], [7.22, 3.58, 8.25], [5.67, 6.88, 9.2], [4.69, 1.66, 6.78], [0.1, 7.26, 10.14], [2.86, 8.36, 8.71], [3.0, 7.4, 4.69], [7.42, 0.28, 4.73], [9.51, 9.33, 2.02]], "O": [[4.25, 2.01, 2.63], [8.59, 5.2, 8.67], [5.23, 3.83, 0.73], [3.66, 6.34, 9.58], [4.6, 8.85, 9.73], [3.71, 9.36, 4.88], [2.74, 3.72, 10.36], [0.29, 10.62, 1.33], [1.65, 4.81, 7.79], [8.14, 2.27, 4.51], [4.86, 10.4, 7.23], [6.26, 0.35, 2.85], [5.57, 1.35, 4.91], [3.44, 5.33, 4.26], [10.3, 2.61, 1.45], [2.77, 1.11, 5.36], [8.99, 0.11, 6.28], [1.11, 2.25, 7.0], [9.41, 8.22, 8.36], [5.62, 4.78, 8.69], [8.95, 4.56, 3.98], [3.94, 1.89, 8.78], [10.63, 7.6, 2.54], [8.5, 7.22, 5.17], [0.98, 5.49, 3.21], [7.35, 6.9, 10.45], [6.81, 1.41, 7.98], [1.17, 6.9, 5.43], [3.62, 7.38, 6.78], [2.34, 0.84, 0.04], [8.21, 10.78, 1.1], [0.29, 2.52, 9.63], [4.22, 3.67, 6.55], [6.21, 3.89, 4.03], [1.96, 8.92, 0.05], [9.4, 0.11, 9.18], [10.07, 5.44, 0.01], [9.24, 10.28, 3.86], [10.21, 5.58, 6.64], [1.6, 3.4, 4.58], [7.7, 3.62, 10.43], [7.3, 4.49, 6.19], [0.13, 1.31, 4.75], [7.71, 7.72, 2.74], [1.54, 6.25, 0.73], [6.75, 9.15, 4.9], [7.4, 5.29, 1.44], [2.09, 10.21, 8.04], [7.26, 9.49, 9.21], [1.11, 7.37, 8.4], [4.99, 6.75, 1.35], [0.54, 9.6, 5.46], [7.18, 2.64, 2.04], [9.53, 8.7, 10.78], [2.55, 4.0, 2.06], [6.45, 7.26, 7.33], [2.6, 7.56, 2.64], [9.0, 2.62, 7.58], [5.64, 0.69, 0.29], [5.82, 6.87, 4.57], [6.11, 9.06, 1.26], [3.01, 10.18, 2.01]], "Si": [[10.22, 10.66, 5.14], [6.82, 3.82, 1.0], [2.26, 4.46, 3.57], [1.41, 2.04, 5.43], [6.61, 10.62, 1.33], [7.71, 3.84, 4.75], [1.22, 6.84, 2.22], [8.83, 9.32, 9.39], [7.21, 7.69, 4.29], [1.81, 10.34, 0.88]], "Zn": [[9.92, 1.19, 0.15], [9.17, 2.79, 2.86], [2.24, 10.04, 6.16]]}}, "density": {"method": "The volume that VASP's r²SCAN+rVV10 gave after the learned potential's quench.", "known_error": "It was 4% from the measured density (root mean square) in 45 oxide glasses and dense films.", "g_per_cm3": 5.3}, "thermal_conductivity": {"method": "Calculated by the harmonic theory of Allen and Feldman, in r²SCAN+rVV10 without spin, by our plane-wave PAW DFT code. That relaxed the cell's atoms again at its volume, to 0.003 eV/Å, and found its force constants by perturbation theory, at 500 eV and Γ. They were interpolated to 4×4×4 wavevectors, with the long-ranged forces of the Born charges. A mode's diffusivity sums its couplings to the others by the heat flux, and we gave that sum's delta function a Gaussian's standard deviation of 1.2 meV, which is four spacings of the lower half of the modes. The modes have Bose–Einstein statistics, and the structure is frozen at every temperature. Anharmonicity, the long free paths of sound waves, any electrons' heat and a film's interfaces are left out.", "known_error": "It usually reads low, and it failed its check on films. For about 55 bulk oxide glasses at room temperature, it gave a median 0.8 of the measured value, and 0.65 to 1.1 for eight in ten. About a quarter of those were measured as diffusivities, which we multiplied by our own heat capacities. For 19 oxide and nitride films the median was 0.8 too, but that range was 0.5 to 1.6, and it predicted the changes between one laboratory's films no better than assuming none. In–Zn and In–Ga–Zn oxides read 0.45 to 0.75, and no oxide of Hf or Zr could be checked. Other temperatures are nearly unchecked, and the cold values can be much lower still, as Si₃N₄'s was at 100 K.", "at_300_k_w_per_m_k": 0.697, "along_x_y_and_z_at_300_k_w_per_m_k": [0.678, 0.76, 0.652], "by_temperature_w_per_m_k": {"100 K": 0.391, "150 K": 0.515, "200 K": 0.598, "250 K": 0.656, "300 K": 0.697, "400 K": 0.749, "500 K": 0.779, "600 K": 0.797}}, "dielectric_response": {"method": "Perturbation theory in r²SCAN+rVV10 by our DFT code, on a shifted 2×2×2 mesh, with the ions' part from the harmonic modes at Γ. One soft mode can dominate that part in a cell.", "known_error": "These weren't themselves checked against measurements. In 356 oxide cells both constants were a median 2% above those of a method in VASP, whose static constant erred by about 25% against measured oxides. That one was 1.6 to 1.8 times too high for five of nine films with much La or Zr, and only 0.4 to 0.6 of the four highest measured constants, those of Nb₂O₅, SrTa₂O₆, LaLuO₃ and a bismuth borate.", "electronic_dielectric_constant": 3.55, "static_dielectric_constant": 12.7, "mean_born_charges_e": {"Al": 2.81, "In": 3.24, "O": -1.96, "Si": 3.26, "Zn": 2.17}}, "notes_on_the_results": {"remarks": ["1 of the 6 melts showed Bragg peaks at first, and ended amorphous only when cooled again, faster."]}, "run_times": ["r²SCAN+rVV10 relaxation, perturbation theory with a field and Allen–Feldman sums in our DFT code (101 atoms): 505 s on 16 vCPUs (AMD EPYC)."]}